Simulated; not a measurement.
{"series": "Wet etching by NH₂OH, by its O, with 3 further water molecules: Si–OSiH₃, with OSiH₃ or CH₃ on the centre", "what_changes": "the number of CH₃ groups on the centre", "about": "These values are gathered from the members' own records, and the series may have further members that aren't given here. A pair of members is compared in the methods that have both. The methods disagree on it if two put it in opposite orders, each by more than any stated margin, and it's otherwise too close to tell if one is within that margin. Signs are counted likewise. A percentage is null where the mean size is within the margin. Agreement between methods doesn't show that they're right.", "quantities": [{"quantity": "the free-energy barrier at 25 °C, in kJ/mol, as the largest rise from the separate reactants, their complex or an intermediate", "methods_and_checks": ["Each cluster is a free molecule, whose name gives the bond that breaks after a dash, or as atoms 1 and 2 of its SMILES, and one step's rate isn't a film's etch rate. The functionals' values are def2-TZVPD single points by PySCF 2.15.1, in SMD water unless another continuum is named, on B3LYP-D4's structures, which a learned potential proposed, and with B3LYP-D4's vibrations. Any CCSD(T) is Psi4 1.11's DLPNO, with MP2's correction to the basis limit and ωB97M-V's solvation. The separate reactants are the cluster alone, and the etchant with its waters, each at 1 mol/L but for water, which is pure. Every method's barrier is along the path whose top is the lowest found by ωB97M-V, though it may start from a minimum beside that path, and every method's highest free energy is on that same path, which needn't be the lowest by the other methods. These calculations missed their check against measurements. ωB97M-V's barriers are 13 kJ/mol (17%) off on average for molecules in water, and order 49 of 53 clearly different pairs rightly, but its differences are about as far off as the measured ones are large. Against films' etch rates it's 27 kJ/mol (30%) off for Si, Ge and their compounds, and 44 (54%) too low for metals' oxides. It orders only 24 of 35 clear pairs of films rightly, and wrongly makes nitride faster than silica in dilute HF, and Ge slower than Si in H₂O₂."], "members": [{"member": "Si(OSiH₃)₂(CH₃)–OSiH₃", "note": "Associative.", "ωB97M-V": 97.9, "PBE0-D3(BJ)": 94.0, "r²SCAN-D4": 87.9, "LC-ωPBE-D3(BJ)": 97.5, "ωB97M-V in C-PCM": 101.6}, {"member": "Si(CH₃)₃–OSiH₃", "note": "Associative.", "ωB97M-V": 109.8, "PBE0-D3(BJ)": 113.8, "r²SCAN-D4": 107.9, "LC-ωPBE-D3(BJ)": 110.5, "ωB97M-V in C-PCM": 131.9}], "agreement": {"margin": 4.0, "all methods": {"on_each_member's_sign": {"agree": 2, "disagree": 0}, "on_each_pair's_order": {"agree": 1, "disagree": 0}}, "PBE0-D3(BJ) against ωB97M-V": {"on_each_member's_sign": {"agree": 2, "disagree": 0}, "on_each_pair's_order": {"agree": 1, "disagree": 0}, "mean_difference": 0.05, "mean_absolute_difference_as_percent_of_the_mean_size": 3.8, "mean_absolute_difference_in_changes_between_members_as_percent_of_their_mean_size": 66.4}, "r²SCAN-D4 against ωB97M-V": {"on_each_member's_sign": {"agree": 2, "disagree": 0}, "on_each_pair's_order": {"agree": 1, "disagree": 0}, "mean_difference": -5.95, "mean_absolute_difference_as_percent_of_the_mean_size": 5.7, "mean_absolute_difference_in_changes_between_members_as_percent_of_their_mean_size": 68.1}, "LC-ωPBE-D3(BJ) against ωB97M-V": {"on_each_member's_sign": {"agree": 2, "disagree": 0}, "on_each_pair's_order": {"agree": 1, "disagree": 0}, "mean_difference": 0.15, "mean_absolute_difference_as_percent_of_the_mean_size": 0.5, "mean_absolute_difference_in_changes_between_members_as_percent_of_their_mean_size": 9.2}, "ωB97M-V in C-PCM against ωB97M-V": {"on_each_member's_sign": {"agree": 2, "disagree": 0}, "on_each_pair's_order": {"agree": 1, "disagree": 0}, "mean_difference": 12.9, "mean_absolute_difference_as_percent_of_the_mean_size": 12.4, "mean_absolute_difference_in_changes_between_members_as_percent_of_their_mean_size": 154.6}}}, {"quantity": "the path's highest free energy above the separate reactants at 25 °C, in kJ/mol", "methods_and_checks": ["Each cluster is a free molecule, whose name gives the bond that breaks after a dash, or as atoms 1 and 2 of its SMILES, and one step's rate isn't a film's etch rate. The functionals' values are def2-TZVPD single points by PySCF 2.15.1, in SMD water unless another continuum is named, on B3LYP-D4's structures, which a learned potential proposed, and with B3LYP-D4's vibrations. Any CCSD(T) is Psi4 1.11's DLPNO, with MP2's correction to the basis limit and ωB97M-V's solvation. The separate reactants are the cluster alone, and the etchant with its waters, each at 1 mol/L but for water, which is pure. Every method's barrier is along the path whose top is the lowest found by ωB97M-V, though it may start from a minimum beside that path, and every method's highest free energy is on that same path, which needn't be the lowest by the other methods. These calculations missed their check against measurements. ωB97M-V's barriers are 13 kJ/mol (17%) off on average for molecules in water, and order 49 of 53 clearly different pairs rightly, but its differences are about as far off as the measured ones are large. Against films' etch rates it's 27 kJ/mol (30%) off for Si, Ge and their compounds, and 44 (54%) too low for metals' oxides. It orders only 24 of 35 clear pairs of films rightly, and wrongly makes nitride faster than silica in dilute HF, and Ge slower than Si in H₂O₂."], "members": [{"member": "Si(OSiH₃)₂(CH₃)–OSiH₃", "ωB97M-V": 97.9, "PBE0-D3(BJ)": 94.0, "r²SCAN-D4": 87.9, "LC-ωPBE-D3(BJ)": 97.5, "ωB97M-V in C-PCM": 101.6}, {"member": "Si(CH₃)₃–OSiH₃", "ωB97M-V": 109.8, "PBE0-D3(BJ)": 113.8, "r²SCAN-D4": 107.9, "LC-ωPBE-D3(BJ)": 110.5, "ωB97M-V in C-PCM": 131.9}], "agreement": {"margin": 4.0, "all methods": {"on_each_member's_sign": {"agree": 2, "disagree": 0}, "on_each_pair's_order": {"agree": 1, "disagree": 0}}, "PBE0-D3(BJ) against ωB97M-V": {"on_each_member's_sign": {"agree": 2, "disagree": 0}, "on_each_pair's_order": {"agree": 1, "disagree": 0}, "mean_difference": 0.05, "mean_absolute_difference_as_percent_of_the_mean_size": 3.8, "mean_absolute_difference_in_changes_between_members_as_percent_of_their_mean_size": 66.4}, "r²SCAN-D4 against ωB97M-V": {"on_each_member's_sign": {"agree": 2, "disagree": 0}, "on_each_pair's_order": {"agree": 1, "disagree": 0}, "mean_difference": -5.95, "mean_absolute_difference_as_percent_of_the_mean_size": 5.7, "mean_absolute_difference_in_changes_between_members_as_percent_of_their_mean_size": 68.1}, "LC-ωPBE-D3(BJ) against ωB97M-V": {"on_each_member's_sign": {"agree": 2, "disagree": 0}, "on_each_pair's_order": {"agree": 1, "disagree": 0}, "mean_difference": 0.15, "mean_absolute_difference_as_percent_of_the_mean_size": 0.5, "mean_absolute_difference_in_changes_between_members_as_percent_of_their_mean_size": 9.2}, "ωB97M-V in C-PCM against ωB97M-V": {"on_each_member's_sign": {"agree": 2, "disagree": 0}, "on_each_pair's_order": {"agree": 1, "disagree": 0}, "mean_difference": 12.9, "mean_absolute_difference_as_percent_of_the_mean_size": 12.4, "mean_absolute_difference_in_changes_between_members_as_percent_of_their_mean_size": 154.6}}}, {"quantity": "the free energy of the whole reaction with the neutral reagent, between separate molecules with no explicit water at 25 °C, in kJ/mol", "methods_and_checks": ["Each cluster is a free molecule, whose name gives the bond that breaks after a dash, or as atoms 1 and 2 of its SMILES, and one step's rate isn't a film's etch rate. The functionals' values are def2-TZVPD single points by PySCF 2.15.1, in SMD water unless another continuum is named, on B3LYP-D4's structures, which a learned potential proposed, and with B3LYP-D4's vibrations. Any CCSD(T) is Psi4 1.11's DLPNO, with MP2's correction to the basis limit and ωB97M-V's solvation. The separate reactants are the cluster alone, and the etchant with its waters, each at 1 mol/L but for water, which is pure.", "Against eight measured equilibria, ωB97M-V's net reactions are 28 kJ/mol (109%) too favourable for the four in which HF replaces a borate's OH, and 6 (47%) off on average for the rest."], "members": [{"member": "Si(OSiH₃)₂(CH₃)–OSiH₃", "ωB97M-V": 15.4, "PBE0-D3(BJ)": 19.7, "r²SCAN-D4": 15.5, "LC-ωPBE-D3(BJ)": 20.9, "CCSD(T)": 16.9, "ωB97M-V in C-PCM": 20.2}, {"member": "Si(CH₃)₃–OSiH₃", "ωB97M-V": 17.8, "PBE0-D3(BJ)": 20.3, "r²SCAN-D4": 17.5, "LC-ωPBE-D3(BJ)": 21.6, "CCSD(T)": 18.7, "ωB97M-V in C-PCM": 21.3}], "agreement": {"margin": 4.0, "all methods": {"on_each_member's_sign": {"agree": 2, "disagree": 0}, "on_each_pair's_order": {"agree": 0, "disagree": 0, "too_close_to_tell": 1}}, "PBE0-D3(BJ) against ωB97M-V": {"on_each_member's_sign": {"agree": 2, "disagree": 0}, "on_each_pair's_order": {"agree": 0, "disagree": 0, "too_close_to_tell": 1}, "mean_difference": 3.4, "mean_absolute_difference_as_percent_of_the_mean_size": 20.5, "mean_absolute_difference_in_changes_between_members_as_percent_of_their_mean_size": null}, "r²SCAN-D4 against ωB97M-V": {"on_each_member's_sign": {"agree": 2, "disagree": 0}, "on_each_pair's_order": {"agree": 0, "disagree": 0, "too_close_to_tell": 1}, "mean_difference": -0.1, "mean_absolute_difference_as_percent_of_the_mean_size": 1.2, "mean_absolute_difference_in_changes_between_members_as_percent_of_their_mean_size": null}, "LC-ωPBE-D3(BJ) against ωB97M-V": {"on_each_member's_sign": {"agree": 2, "disagree": 0}, "on_each_pair's_order": {"agree": 0, "disagree": 0, "too_close_to_tell": 1}, "mean_difference": 4.65, "mean_absolute_difference_as_percent_of_the_mean_size": 28.0, "mean_absolute_difference_in_changes_between_members_as_percent_of_their_mean_size": null}, "CCSD(T) against ωB97M-V": {"on_each_member's_sign": {"agree": 2, "disagree": 0}, "on_each_pair's_order": {"agree": 0, "disagree": 0, "too_close_to_tell": 1}, "mean_difference": 1.2, "mean_absolute_difference_as_percent_of_the_mean_size": 7.2, "mean_absolute_difference_in_changes_between_members_as_percent_of_their_mean_size": null}, "ωB97M-V in C-PCM against ωB97M-V": {"on_each_member's_sign": {"agree": 2, "disagree": 0}, "on_each_pair's_order": {"agree": 0, "disagree": 0, "too_close_to_tell": 1}, "mean_difference": 4.15, "mean_absolute_difference_as_percent_of_the_mean_size": 25.0, "mean_absolute_difference_in_changes_between_members_as_percent_of_their_mean_size": null}}}]}